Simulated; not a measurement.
{"formula": "Ag3RhF6", "space_group": "C2/m", "property": "lattice thermal conductivity", "of": {"temperature_K": 300}, "method": {"name": "harmonic phonons by finite displacements in r²SCAN", "program": "Our DFT code for the forces and phonopy 4.13 for the interpolation, with our own scripts for the force constants and sums", "known_error": "In our tests of r²SCAN, 11 of 136 crystals with a measured structure had an imaginary mode, and in 7 crystals whose lowest mode was at 20i to 73i cm⁻¹, VASP's lay within 9 cm⁻¹ of it."}, "notes": ["Wavevectors q are in the reciprocal axes of the conventional cell.", "The remaining notes are on the crystal's structure and ground state.", "r²SCAN puts Cu's and Ag's filled d levels too high, so such a compound's gap is typically 1 to 2 eV too narrow, and can close."], "caution": "Some of these results are doubtful; see the notes after them.", "values": {"conductivity_W_per_m_K": null}, "structure": {"cell": {"a": 9.746, "b": 5.559, "c": 6.318, "beta": 126.3}, "sites": [["Ag", "2a", 0, 0, 0], ["Ag", "4i", 0.3005, 0, 0.8139], ["Rh", "2d", 0, 0.5, 0.5], ["F", "4i", 0.2717, 0, 0.4261], ["F", "8j", 0.0796, 0.2585, 0.7804]], "relaxed_in": "r²SCAN", "starting_structure": "a calculated one from the Alexandria database"}, "ground_state": {"method": "r²SCAN", "program": "our DFT code", "energy_above_hull_meV_per_atom": 0, "magnetic_order": "none"}, "notes_on_the_results": {"notes": ["No conductivity was calculated, since the Boltzmann equation needs every phonon to be real.", "There are imaginary modes at 3 of the 6 wavevectors that were calculated. The lowest calculated mode is 49i cm⁻¹ at q = (1, 0, 1/2). It has 53% of its kinetic energy on Ag and 47% on F, and moves the atoms mostly along b. F moves furthest. So the crystal would distort at 0 K, unless zero-point motion prevents it. Heat can make such a structure stable, which harmonic phonons can't show."]}, "run_times": {"this_property": ["Our DFT code, r²SCAN single point, 23 runs (10 atoms, 192 k-points): 20 to 46 s each on 4 vCPUs (AMD EPYC), summing to 11 min.", "Our DFT code, r²SCAN single point, 64 runs (20 atoms, 96 k-points): 13 to 23 s each on 16 vCPUs (AMD EPYC), summing to 19 min.", "Our DFT code, r²SCAN DFPT permittivity and Born charges with their ground state (10 atoms, 180 k-points, further k-points of its own for the field's response): 52 s on 16 vCPUs (AMD EPYC).", "phonopy, phonon spectrum and thermal properties from given force constants (10 atoms): 5 s on 4 vCPUs (AMD EPYC).", "phonopy, phonon density of states from given force constants (10 atoms): 3 s on 4 vCPUs (AMD EPYC).", "Together these used 5.9 vCPU-hours."]}}